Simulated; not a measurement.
{"formula": "MgGeO3", "space_group": "R-3", "property": "orbital make-up of the electronic states", "method": {"name": "r²SCAN, with Löwdin's projections of the states", "program": "our DFT code", "known_error": "In our tests on 61 crystals, our DFT code and VASP agreed within 0.05 eV on a centre and 1 point on a share nine times in ten, but another choice of orbitals often changes a share by 10 to 60% of itself, and typically moves a centre by 0.1 eV, or by 0.3 for an early metal's d and 0.7 for a metal's p."}, "notes": ["Our DFT code projects the states on free atoms' orbitals, made orthogonal by Löwdin's method, and our own script averages over energy, so counts and shares are approximate.", "A shell's centre is the mean energy of the middle 80% of its filled states, over all its element's atoms, and its marks are the means around their 10% and 90% points. Its count includes its share of the bonds, so a formally empty shell has one too.", "What a shell has below the lowest energy that is counted, as in the 2s bands of N, O and F, is left out, so its count can be short.", "Energies are from the valence-band top, and states are counted down to −12 eV, or −17 for Ge 4s. A shell may have gaps between its marks, so its centre is a mean and needn't be a level. Weight in a distant band can pull a mark far out, and the centre too.", "The shares of the highest filled and the lowest empty state are means over any states that are degenerate with them. Those within 0.3 eV can differ, since a flatter band nearby can outweigh that state.", "The remaining notes are on the crystal's structure and ground state.", "The measured crystal that matches it was made under high pressure, and may be only metastable at normal pressure.", "A real form can lie above another if it is made at high pressure or temperature. DFT can also misrank two forms, as r²SCAN puts rutile above anatase, and hcp Co above bcc.", "The gap in r²SCAN is typically 20 to 30% too narrow, by our tests."], "caution": "Some of these results are doubtful; see the notes after them.", "structure": {"cell": {"a": 4.943, "c": 13.749}, "sites": [["Mg", "6c", 0, 0, 0.1415], ["Ge", "6c", 0, 0, 0.3463], ["O", "18f", 0.0175, 0.3759, 0.9227]], "relaxed_in": "r²SCAN", "starting_structure": "a measured one from the Crystallography Open Database"}, "values": {"filled_shells": {"Ge 4s": {"electrons_per_atom": 0.6, "centre_eV": -6.97, "lower_mark_eV": -7.9, "upper_mark_eV": -5.2}, "Ge 4p": {"electrons_per_atom": 0.9, "centre_eV": -3.96, "lower_mark_eV": -5.1, "upper_mark_eV": -1.9}, "O 2p": {"electrons_per_atom": 5.2, "centre_eV": -2.06, "lower_mark_eV": -5.5, "upper_mark_eV": -0.3}}, "shares_within_0.3_eV_of_the_valence_band_top_percent": {"O 2p": 98, "the rest": 2}, "shares_within_0.3_eV_of_the_conduction_band_bottom_percent": {"Ge 4s": 30, "O 2p": 12, "Ge 4p": 1, "the rest": 58}, "shares_of_the_highest_filled_state_percent": {"O 2p": 99, "the rest": 1}, "shares_of_the_lowest_empty_state_percent": {"Ge 4s": 29, "O 2p": 9, "the rest": 62}}, "ground_state": {"method": "r²SCAN", "program": "our DFT code", "energy_above_hull_meV_per_atom": 9, "magnetic_order": "none"}, "notes_on_the_results": {"notes": ["The rest of the states lies in shells that aren't named, such as most elements' outer s, or in no orbital, as between the atoms. At the conduction-band bottom it is so large that the named shells are a poor description. Most metals' empty p shells aren't projected on, so their neighbours' counts and shares take in part of that weight.", "The remaining notes are on the crystal's structure and ground state.", "The crystal lies 9 meV per atom above another structure of this formula, a measured one (COD 9000963) in space group C2/c."]}, "run_times": {"this_property": ["Our DFT code, r²SCAN single point with density of states (10 atoms, 6×6×6 k-mesh, 14×14×14 k-mesh for the density of states): 18 s on 16 vCPUs (Intel Xeon)."]}}